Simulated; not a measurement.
{"series": "Capture at the (-1/-2) level of Ge_Si in 4H-SiC, alone and with a neighbouring defect", "what_changes": "the neighbour", "about": "These values are gathered from the members' own records, and the series may have further members that aren't given here. A pair of members is compared in the methods that have both. The methods disagree on it if two put it in opposite orders, each by more than any stated margin, and it's otherwise too close to tell if one is within that margin. Signs are counted likewise. A percentage is null where the mean size is within the margin. Agreement between methods doesn't show that they're right.", "quantities": [{"quantity": "the level above the valence band, in eV", "methods_and_checks": ["DFT, in supercells of 120 to 224 sites, with the screened hybrid HSE06, r²SCAN with 1/ε∞ of exact exchange (DD-r²SCAN), the middle-range hybrid HISS and plain r²SCAN. Each has its own band edges and its own curves, along the line between the two charges' minima. A small v is a vacancy. HSE06's levels passed their lab check, missing 55 measured ones, mostly in Si, Ge and GaN, by 0.13 eV on average (10% of the gap), while HISS's and r²SCAN's failed it. HSE06's differences within a host missed by 0.14 eV, nearly their own mean size, its only three in oxides were about 0.4 eV too shallow, and no gate oxide or silicon nitride was checked."], "members": [{"member": "Ge_Si–v_C", "note": "It lies on the hexagonal site of Si and the quasi-cubic site of C.", "HSE06": 2.75, "DD-r²SCAN": 2.92, "HISS": 3.12, "r²SCAN": 2.36}, {"member": "Ge_Si–v_Si", "note": "It lies on the hexagonal site of Si and the hexagonal site of Si. Its own record has further notes.", "HSE06": 2.49, "DD-r²SCAN": 2.66, "HISS": 2.86, "r²SCAN": 2.06}, {"member": "Be_Si–Ge_Si", "note": "It lies on the hexagonal site of Si and the hexagonal site of Si. Its own record has further notes.", "HSE06": 1.14, "DD-r²SCAN": 1.32, "HISS": 1.48, "r²SCAN": 0.84}, {"member": "Ge_Si–C_i", "note": "It lies on the quasi-cubic site of Si. Its own record has further notes.", "HSE06": 2.82, "DD-r²SCAN": 2.99, "HISS": 3.24, "r²SCAN": 2.41}, {"member": "Ge_Si–Mg_Si", "note": "It lies on the hexagonal site of Si and the quasi-cubic site of Si. Its own record has further notes.", "HSE06": 1.21, "DD-r²SCAN": 1.37, "HISS": 1.48, "r²SCAN": 0.93}], "agreement": {"margin": 0.03, "all methods": {"on_each_member's_sign": {"agree": 5, "disagree": 0}, "on_each_pair's_order": {"agree": 9, "disagree": 0, "too_close_to_tell": 1}}, "DD-r²SCAN against HSE06": {"on_each_member's_sign": {"agree": 5, "disagree": 0}, "on_each_pair's_order": {"agree": 10, "disagree": 0}, "mean_difference": 0.17, "mean_absolute_difference_as_percent_of_the_mean_size": 8.2, "mean_absolute_difference_in_changes_between_members_as_percent_of_their_mean_size": 0.8}, "HISS against HSE06": {"on_each_member's_sign": {"agree": 5, "disagree": 0}, "on_each_pair's_order": {"agree": 9, "disagree": 0, "too_close_to_tell": 1}, "mean_difference": 0.354, "mean_absolute_difference_as_percent_of_the_mean_size": 17.0, "mean_absolute_difference_in_changes_between_members_as_percent_of_their_mean_size": 6.7}, "r²SCAN against HSE06": {"on_each_member's_sign": {"agree": 5, "disagree": 0}, "on_each_pair's_order": {"agree": 10, "disagree": 0}, "mean_difference": -0.362, "mean_absolute_difference_as_percent_of_the_mean_size": 17.4, "mean_absolute_difference_in_changes_between_members_as_percent_of_their_mean_size": 8.4}}}, {"quantity": "the mean of the two charges' relaxation energies, in eV", "methods_and_checks": ["DFT, in supercells of 120 to 224 sites, with the screened hybrid HSE06, r²SCAN with 1/ε∞ of exact exchange (DD-r²SCAN), the middle-range hybrid HISS and plain r²SCAN. Each has its own band edges and its own curves, along the line between the two charges' minima. A small v is a vacancy. These missed their lab check: 20 in HSE06, mostly in GaN, were too large by 0.17 eV on average (53% of their mean), as an offset and not a factor, though changes within a host were good to 28%."], "members": [{"member": "Ge_Si–v_C", "note": "It lies on the hexagonal site of Si and the quasi-cubic site of C.", "HSE06": 0.65, "DD-r²SCAN": 0.68, "HISS": 0.75, "r²SCAN": 0.61}, {"member": "Ge_Si–v_Si", "note": "It lies on the hexagonal site of Si and the hexagonal site of Si. Its own record has further notes.", "HSE06": 0.35, "DD-r²SCAN": 0.38, "HISS": 0.44, "r²SCAN": 0.31}, {"member": "Be_Si–Ge_Si", "note": "It lies on the hexagonal site of Si and the hexagonal site of Si. Its own record has further notes.", "DD-r²SCAN": 0.64, "HISS": 0.79, "r²SCAN": 0.44}, {"member": "Ge_Si–C_i", "note": "It lies on the quasi-cubic site of Si. Its own record has further notes.", "HSE06": 0.44, "DD-r²SCAN": 0.47, "HISS": 0.53, "r²SCAN": 0.41}, {"member": "Ge_Si–Mg_Si", "note": "It lies on the hexagonal site of Si and the quasi-cubic site of Si. Its own record has further notes.", "HSE06": 0.36, "DD-r²SCAN": 0.39, "HISS": 0.47, "r²SCAN": 0.27}]}, {"quantity": "the classical barrier to capturing an electron, in eV, where the level is in the gap and the curves give one under 2.5", "methods_and_checks": ["DFT, in supercells of 120 to 224 sites, with the screened hybrid HSE06, r²SCAN with 1/ε∞ of exact exchange (DD-r²SCAN), the middle-range hybrid HISS and plain r²SCAN. Each has its own band edges and its own curves, along the line between the two charges' minima. A small v is a vacancy. These missed their lab check: half of 16 in HSE06 were 0.12 to 2.3 eV where the measured activation energy is under 0.09, so a high one doesn't show that the real capture is slow."], "members": [{"member": "Ge_Si–v_C", "note": "It lies on the hexagonal site of Si and the quasi-cubic site of C.", "HSE06": 0.04, "DD-r²SCAN": 0.01, "HISS": 0.02, "r²SCAN": 0.07}, {"member": "Ge_Si–v_Si", "note": "It lies on the hexagonal site of Si and the hexagonal site of Si. Its own record has further notes. HSE06's, DD-r²SCAN's, HISS's and r²SCAN's rest on an extended curve.", "HSE06": 0.08, "r²SCAN": 0.07}, {"member": "Be_Si–Ge_Si", "note": "It lies on the hexagonal site of Si and the hexagonal site of Si. Its own record has further notes."}, {"member": "Ge_Si–C_i", "note": "It lies on the quasi-cubic site of Si. Its own record has further notes.", "HSE06": 0.01, "DD-r²SCAN": 0.0, "HISS": 0.0, "r²SCAN": 0.03}, {"member": "Ge_Si–Mg_Si", "note": "It lies on the hexagonal site of Si and the quasi-cubic site of Si. Its own record has further notes."}]}]}